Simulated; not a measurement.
{"formula": "Ag2WO4", "space_group": "Pnnm", "property": "a calculation that gave no result", "of": "the optical frequencies, with the atoms that move in each", "method": {"name": "lattice dynamics at Γ, starting from the crystal as relaxed in vdW-DF3-opt2", "program": "VASP 6.6.1", "in_general": "The harmonic frequencies at the zone centre of the primitive cell are calculated in the ground state's own method and magnetic order, for a metal or an insulator. They leave out the longitudinal shift, anharmonicity and the rest of the zone, so they can't show that a crystal is stable. Against 15 or more crystals' measurements, r²SCAN's and HSE06's highest frequency was typically 2 or 3% off, more if soft. Our DFT code gives the force constants, or VASP the forces on displaced atoms, from which our own scripts take them. The scripts impose the crystal's symmetry and the acoustic sum rule, and find the modes."}, "notes": ["Its times may leave out other runs that it had begun."], "structure": {"cell": {"a": 5.769, "b": 11.098, "c": 11.849}, "sites": [["Ag", "2a", 0, 0, 0], ["Ag", "2c", 0, 0.5, 0], ["Ag", "4e", 0, 0, 0.369], ["Ag", "8h", 0.0371, 0.2367, 0.1799], ["W", "4f", 0, 0.5, 0.349], ["W", "4g", 0.4393, 0.7541, 0], ["O", "4g", 0.1615, 0.6726, 0], ["O", "4g", 0.3593, 0.0925, 0], ["O", "8h", 0.1017, 0.81, 0.3817], ["O", "8h", 0.1889, 0.5805, 0.2555], ["O", "8h", 0.2153, 0.3745, 0.386]], "relaxed_in": "vdW-DF3-opt2", "starting_structure": "a calculated one from the Materials Project"}, "notes_on_the_results": {"notes": ["It was stopped before it finished."]}, "run_times": {"this_calculation": ["VASP, vdW-DF3-opt2 forces in one displaced cell for Γ phonons, 56 runs (56 atoms, 24 k-points): 43 min to 2.1 h each on 16 vCPUs, summing to 79 h."]}}